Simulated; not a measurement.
{"material": "amorphous SiO₂/largely crystalline HfO₂ with an oxide layer of 75% Ac and 25% Y", "family": "dipole layers between amorphous silica and largely crystalline hafnia", "design": {"dopant": "Y", "codopant": "Ac", "share": 75}, "added_cations_1e14_per_cm2": {"Ac": 5.44, "Y": 1.81}, "method": "Learned potentials made this structure. NEP89 quenched the two films, and PET-MAD relaxed them, and then, with every mass set to 25 u, melted the middle of the stack at 5000 K, held it at 3200 K for 4.5 ps, cooled it to 1400 K in 9 ps and then to 100 K, and relaxed it. r²SCAN at 500 eV (PAW, Γ point, dipole correction) then relaxed it for up to 12 steps, towards 0.12 eV/Å. Atoms tagged 0 stayed where the potentials put them, and those tagged 2 moved as one body. The undoped stacks' and crystalline oxides' values were calculated beforehand in the DFT code, with the same PAW files. A threshold shift is the vacuum step of a blank, which is the same stack with a layer of HfO₂, less this stack's.", "check_against_measurements": "This method missed its check: for six elements, differences between mean shifts were 0.32 V off, where 0.25 was allowed and predicting no change gives 0.44. That supports a large change's direction, and not its size. The other quantities are unchecked. No measured shift was compared for Ac. Measured with Y alone, in other stacks: −0.14 V for 0.1 nm of its oxide, and −0.22 V for 0.7 nm (Zheng et al., IEEE Transactions on Electron Devices, 2022).", "limits": "There is no silicon channel, gate metal or fixed charge, and the layer was put at the interface by hand. The potentials have no explicit long-range electrostatics. PET-MAD's energies favour large dipoles more than r²SCAN's do, so it probably exaggerates differences between layers. The slab's free faces can set its gap. The melt's height is fixed by an assumed volume for each oxide, which the added thickness mostly repeats.", "note": "This is one small glass. Its step scatters from glass to glass by 0.6 to 1.2 V, depending on the layer, so only the mean of many is a prediction. A state's shares are as the DFT code divides it among the atoms, and another division would give other shares.", "zero_of_the_shifts": "The blank only adds HfO₂ to HfO₂, which should shift nothing, yet its vacuum step lies 0.26 ± 0.05 V from that of the stack with no layer, for an unknown cause. So the zero of these shifts is unsure by about that much, and those from the blank were mostly more negative than the measured ones.", "threshold_shift_of_all_cells_V": {"mean": -0.555, "standard_error": 0.07, "cells": 128, "mean_from_the_stack_with_no_layer": -0.291}, "r2SCAN": {"vacuum_step_hafnia_less_silica_eV": -0.38, "slab_gap_eV": 4.408, "highest_filled_state_shares": {"O": 0.95, "Si": 0.0, "Hf": 0.04, "Ac": 0.0, "Y": 0.0}, "lowest_empty_state_shares": {"O": 0.6, "Si": 0.05, "Hf": 0.18, "Ac": 0.12, "Y": 0.04}, "threshold_shift_V": -1.015, "largest_force_left_eV_per_angstrom": 0.457, "dopants": {"Ac": {"effective_coordination_number": 6.12, "oxygen_bond_angstrom": 2.549, "share_of_its_oxygens_on_Si": 0.53, "share_of_its_oxygens_on_Hf": 0.5}, "Y": {"effective_coordination_number": 5.18, "oxygen_bond_angstrom": 2.287, "share_of_its_oxygens_on_Si": 0.67, "share_of_its_oxygens_on_Hf": 0.22}}, "Si_O_Si_bridges": 40, "oxygens_on_one_Si": 16, "O_O_bonds": 0}, "structure_from_the_learned_potentials": {"cell_angstrom": [10.5, 10.5, 30.0], "elements": "O O Si O Si O O O O O Si Si O O O O O O O Si O O Si O O O O O Si O O O O Si O Si O Si O O Si O O O Si O O O Si O Si Si Si Si Si O O O O O O O O O Si Si Si Si O Si O Si O O O Hf O O O O O O O Hf Hf O O O O O Hf Hf O O O O O O Hf Hf O O Hf O Hf O O Hf Hf O Hf Hf O O Hf O Hf O O Hf O O O O O O Hf O Hf O O Hf O O O Hf O Hf Hf O O Hf Hf O Ac O Y O O O Y O Ac Ac O Ac O Ac O Ac O O O O", "tags": "11101100100001111100010011001010101110101001101101000000001100000111111121221212111222211121221111211111122112211222122221212222112211121122211211111111111111111111", "positions_angstrom": [[3.038, 4.366, 13.73], [10.128, 4.251, 9.573], [1.467, 0.645, 9.462], [2.556, 7.418, 8.808], [2.764, 3.266, 17.151], [10.166, 2.147, 14.821], [2.048, 0.667, 7.98], [3.734, 3.728, 6.047], [1.367, 9.606, 9.941], [0.396, 8.59, 7.763], [4.088, 7.032, 8.457], [5.14, 9.681, 6.928], [4.251, 5.845, 7.37], [4.25, 0.205, 12.582], [6.667, 9.737, 12.957], [1.99, 1.451, 13.043], [0.508, 7.211, 10.193], [0.911, 5.546, 12.312], [7.866, 5.01, 7.658], [4.957, 4.532, 6.731], [5.914, 10.472, 8.13], [8.248, 0.012, 9.376], [1.022, 4.642, 8.621], [4.654, 8.32, 7.667], [8.85, 2.308, 10.807], [6.527, 8.944, 10.371], [7.579, 8.41, 7.959], [7.849, 2.363, 8.397], [0.029, 0.818, 15.701], [9.134, 9.117, 5.886], [0.18, 1.446, 17.205], [1.551, 3.405, 7.709], [7.404, 4.342, 10.006], [1.189, 8.236, 9.111], [7.895, 7.53, 12.329], [8.863, 3.952, 10.615], [2.866, 7.003, 11.491], [7.139, 3.821, 8.477], [4.765, 5.159, 11.797], [9.204, 5.132, 5.515], [1.516, 6.203, 11.012], [6.347, 9.361, 5.853], [3.873, 10.435, 6.255], [1.993, 5.072, 9.85], [6.685, 8.471, 11.918], [7.524, 7.031, 5.772], [5.292, 7.658, 12.25], [2.524, 1.308, 10.529], [2.306, 0.413, 6.397], [4.174, 2.683, 12.08], [7.704, 5.474, 6.109], [7.001, 9.549, 8.953], [0.225, 5.644, 5.902], [2.143, 3.384, 6.167], [7.676, 8.526, 6.333], [5.615, 3.677, 7.948], [6.231, 4.824, 5.703], [2.024, 1.841, 5.664], [4.898, 6.719, 9.792], [10.492, 1.311, 9.25], [0.423, 7.21, 5.446], [0.58, 5.734, 7.496], [1.295, 9.807, 5.731], [1.266, 4.502, 5.338], [0.193, 8.676, 6.171], [4.425, 6.649, 11.336], [4.406, 4.054, 12.922], [8.871, 1.48, 9.392], [8.945, 4.432, 12.147], [5.426, 0.034, 13.678], [5.696, 4.126, 13.912], [3.211, 1.366, 12.042], [9.151, 6.913, 22.827], [3.782, 4.48, 16.763], [7.401, 9.666, 24.601], [5.654, 8.377, 24.221], [3.888, 3.031, 20.684], [2.156, 4.393, 22.638], [3.866, 5.543, 20.984], [3.905, 1.983, 24.66], [7.444, 5.458, 20.948], [10.338, 5.908, 15.257], [2.134, 5.586, 18.965], [9.158, 3.134, 24.226], [0.403, 0.549, 23.127], [5.659, 4.385, 22.641], [0.407, 1.983, 24.654], [9.129, 0.202, 19.11], [0.438, 3.011, 20.557], [5.688, 2.767, 18.834], [9.152, 8.378, 24.22], [9.066, 9.402, 20.591], [3.899, 9.667, 24.595], [7.403, 7.226, 24.648], [5.534, 0.217, 19.038], [4.95, 8.013, 18.086], [7.221, 1.095, 17.1], [7.391, 8.367, 20.047], [7.403, 5.794, 23.121], [7.367, 1.489, 19.236], [7.344, 0.262, 20.989], [2.23, 2.986, 18.708], [5.654, 9.399, 20.537], [0.418, 5.544, 20.974], [2.154, 9.433, 20.519], [3.9, 7.228, 24.647], [3.903, 4.423, 24.593], [2.143, 4.217, 20.527], [0.308, 1.455, 19.236], [0.399, 9.668, 24.592], [3.902, 5.796, 23.121], [7.269, 10.215, 15.696], [5.49, 5.526, 18.968], [7.407, 1.981, 24.662], [3.904, 0.549, 23.133], [0.405, 4.424, 24.589], [3.865, 6.782, 19.258], [5.657, 9.636, 22.643], [2.154, 6.916, 22.823], [5.658, 3.131, 24.228], [2.156, 1.663, 22.839], [3.871, 0.28, 20.977], [5.653, 6.91, 22.831], [0.442, 0.256, 20.957], [2.151, 9.639, 22.637], [9.156, 4.388, 22.638], [2.156, 3.135, 24.223], [5.656, 1.66, 22.846], [3.957, 1.588, 19.314], [7.383, 2.958, 20.691], [9.154, 1.664, 22.842], [7.405, 0.546, 23.134], [2.176, 8.117, 18.904], [0.258, 8.261, 20.613], [5.095, 9.705, 15.064], [2.152, 8.38, 24.217], [3.987, 8.242, 20.69], [5.725, 4.226, 20.493], [0.402, 5.798, 23.116], [7.408, 4.422, 24.596], [9.147, 9.639, 22.641], [9.085, 4.198, 20.502], [0.483, 6.807, 19.242], [0.404, 7.228, 24.643], [0.642, 3.28, 12.933], [3.633, 1.851, 17.043], [10.368, 8.175, 15.852], [9.046, 2.739, 18.878], [9.884, 7.797, 17.877], [9.438, 5.382, 18.834], [2.16, 5.613, 15.29], [9.245, 10.293, 15.444], [3.266, 9.496, 16.74], [5.796, 3.094, 16.138], [7.612, 8.283, 16.034], [7.696, 5.692, 13.71], [2.062, 7.622, 15.967], [7.301, 6.902, 17.986], [7.534, 4.798, 16.086], [9.661, 3.91, 16.756], [1.195, 10.194, 15.584], [6.279, 1.228, 14.423], [2.197, 0.346, 19.014], [1.512, 3.697, 16.227]]}, "structure_after_r2SCAN": {"cell_angstrom": [10.5, 10.5, 30.0], "elements": "O O Si O Si O O O O O Si Si O O O O O O O Si O O Si O O O O O Si O O O O Si O Si O Si O O Si O O O Si O O O Si O Si Si Si Si Si O O O O O O O O O Si Si Si Si O Si O Si O O O Hf O O O O O O O Hf Hf O O O O O Hf Hf O O O O O O Hf Hf O O Hf O Hf O O Hf Hf O Hf Hf O O Hf O Hf O O Hf O O O O O O Hf O Hf O O Hf O O O Hf O Hf Hf O O Hf Hf O Ac O Y O O O Y O Ac Ac O Ac O Ac O Ac O O O O", "tags": "11101100100001111100010011001010101110101001101101000000001100000111111121221212111222211121221111211111122112211222122221212222112211121122211211111111111111111111", "positions_angstrom": [[3.097, 4.098, 13.567], [10.127, 4.242, 9.485], [1.29, 0.646, 9.368], [2.556, 7.418, 8.808], [2.014, 3.146, 16.581], [9.548, 1.881, 14.215], [2.048, 0.667, 7.98], [3.734, 3.728, 6.047], [1.299, 9.629, 9.912], [0.396, 8.59, 7.763], [4.088, 7.032, 8.457], [5.14, 9.681, 6.928], [4.251, 5.845, 7.37], [3.967, -0.104, 11.942], [6.328, 9.669, 12.891], [2.12, 1.298, 13.11], [0.551, 7.214, 10.234], [1.063, 5.522, 12.384], [7.866, 5.01, 7.658], [4.957, 4.532, 6.731], [5.914, 10.472, 8.13], [8.188, 0.019, 9.459], [1.022, 4.642, 8.621], [4.654, 8.32, 7.667], [8.938, 2.319, 10.766], [6.511, 8.89, 10.345], [7.579, 8.41, 7.959], [7.849, 2.363, 8.397], [-0.677, 0.636, 15.207], [9.134, 9.117, 5.886], [-0.561, 1.318, 16.674], [1.551, 3.405, 7.709], [7.406, 4.324, 9.998], [1.189, 8.236, 9.111], [8.061, 7.767, 12.406], [8.897, 3.98, 10.565], [2.945, 7.017, 11.459], [7.139, 3.821, 8.477], [4.574, 4.975, 11.476], [9.204, 5.132, 5.515], [1.571, 6.198, 11.041], [6.347, 9.361, 5.853], [3.873, 10.435, 6.255], [1.988, 5.078, 9.846], [6.731, 8.436, 11.892], [7.524, 7.031, 5.772], [5.526, 7.306, 12.191], [2.066, 1.451, 10.525], [2.306, 0.413, 6.397], [4.098, 2.477, 11.691], [7.704, 5.474, 6.109], [7.001, 9.549, 8.953], [0.225, 5.644, 5.902], [2.143, 3.384, 6.167], [7.676, 8.526, 6.333], [5.615, 3.677, 7.948], [6.231, 4.824, 5.703], [2.024, 1.841, 5.664], [4.96, 6.732, 9.735], [10.354, 1.248, 8.967], [0.423, 7.21, 5.446], [0.58, 5.734, 7.496], [1.295, 9.807, 5.731], [1.266, 4.502, 5.338], [0.193, 8.676, 6.171], [4.463, 6.527, 11.251], [4.344, 3.818, 12.581], [8.816, 1.476, 9.374], [9.039, 4.527, 12.035], [4.826, -0.236, 13.318], [5.707, 3.833, 13.436], [3.056, 1.246, 11.837], [8.41, 6.75, 22.278], [3.001, 4.396, 16.344], [6.66, 9.503, 24.051], [4.913, 8.214, 23.671], [3.103, 2.903, 20.095], [1.415, 4.231, 22.088], [3.137, 5.388, 20.464], [3.164, 1.82, 24.11], [6.709, 5.316, 20.379], [9.715, 5.805, 14.881], [1.424, 5.482, 18.47], [8.417, 2.972, 23.676], [-0.338, 0.387, 22.577], [4.918, 4.222, 22.091], [-0.334, 1.821, 24.104], [8.422, 0.079, 18.576], [-0.284, 2.861, 20.082], [4.972, 2.659, 18.327], [8.411, 8.215, 23.67], [8.347, 9.272, 20.048], [3.158, 9.505, 24.045], [6.662, 7.063, 24.098], [4.812, 0.15, 18.496], [4.398, 8.06, 18.019], [6.566, 0.974, 16.626], [6.727, 8.196, 19.605], [6.662, 5.632, 22.571], [6.656, 1.344, 18.713], [6.61, 0.107, 20.432], [1.326, 2.901, 18.085], [4.903, 9.187, 19.878], [-0.314, 5.41, 20.446], [1.441, 9.308, 19.983], [3.159, 7.065, 24.097], [3.162, 4.26, 24.043], [1.374, 4.077, 19.97], [-0.404, 1.33, 18.714], [-0.342, 9.506, 24.042], [3.161, 5.634, 22.571], [6.611, 10.015, 15.27], [4.733, 5.398, 18.436], [6.666, 1.818, 24.112], [3.163, 0.387, 22.583], [-0.336, 4.261, 24.039], [3.152, 6.663, 18.843], [4.916, 9.473, 22.093], [1.413, 6.753, 22.273], [4.917, 2.969, 23.678], [1.415, 1.501, 22.289], [3.137, 0.134, 20.41], [4.912, 6.747, 22.281], [-0.278, 0.132, 20.425], [1.41, 9.477, 22.087], [8.415, 4.226, 22.088], [1.415, 2.972, 23.674], [4.915, 1.498, 22.296], [3.239, 1.453, 18.758], [6.659, 2.822, 20.17], [8.413, 1.501, 22.292], [6.664, 0.384, 22.584], [1.516, 8.004, 18.37], [-0.445, 8.136, 20.088], [4.392, 9.309, 14.555], [1.411, 8.217, 23.667], [3.198, 8.082, 20.311], [4.994, 4.081, 19.935], [-0.339, 5.636, 22.566], [6.667, 4.259, 24.046], [8.406, 9.476, 22.091], [8.366, 4.053, 19.966], [-0.213, 6.704, 18.712], [-0.337, 7.065, 24.093], [0.512, 2.954, 12.76], [2.91, 1.748, 16.556], [9.718, 8.04, 15.319], [8.359, 2.619, 18.388], [9.237, 7.704, 17.368], [8.767, 5.254, 18.322], [1.593, 5.542, 14.66], [8.552, 10.113, 14.999], [2.546, 9.416, 16.229], [5.092, 3.042, 15.712], [6.946, 8.092, 15.586], [7.403, 5.657, 13.484], [1.453, 7.485, 15.407], [6.68, 6.704, 17.576], [6.899, 4.76, 15.828], [9.033, 3.744, 16.272], [0.499, 10.03, 15.094], [5.386, 1.032, 14.152], [1.473, 0.233, 18.466], [0.884, 3.485, 15.463]]}, "run_times": ["melt and quench of 2 cells with the learned potential PET-MAD, 64 runs (164 atoms): 2,298 to 8,428 s each on 4 vCPUs (AMD EPYC, Intel Xeon).", "r²SCAN relaxation, 128 runs (164 atoms): 363 to 3,059 s each on 16 vCPUs (AMD EPYC, Intel Xeon).", "HSE06 single point, 4 runs (164 atoms): 1,008 to 1,417 s each on 16 vCPUs (AMD EPYC, Intel Xeon)."]}